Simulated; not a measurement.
{"formula": "SrCuScTeS2", "space_group": "Cmcm", "property": "band gap under pressure", "method": {"name": "r²SCAN, from cells of slightly less and more volume with the shape and atoms relaxed, at 0 K", "program": "dft", "known_error": "In our tests of r²SCAN on nine mostly stiff crystals without moments, the gap's dE/d ln V was on average 1.0 eV from the measured one and its dE/dP 7 meV per GPa, though a soft crystal's error per GPa can be many times that."}, "notes": ["The slopes leave out spin–orbit coupling, which can change them.", "The remaining notes are on the crystal's structure and ground state.", "r²SCAN puts Cu's and Ag's filled d levels too high, so such a compound's gap is typically 0.6 to 1.1 eV too narrow, and can close."], "caution": "Some of these results are doubtful; see the notes after them.", "values": {"gap_slope_with_pressure_meV_per_GPa": 18.0, "gap_slope_with_log_volume_eV": -0.81, "least_direct_gap_slope_with_log_volume_eV": -0.91, "hydrostatic_bulk_modulus_GPa": 44.7}, "structure": {"cell": {"a": 3.921, "b": 13.939, "c": 10.528}, "sites": [["Sr", "4c", 0, 0.2112, 0.25], ["Cu", "4c", 0, 0.5208, 0.25], ["Sc", "4a", 0, 0, 0], ["Te", "4c", 0, 0.9012, 0.25], ["S", "8f", 0, 0.3853, 0.5715]], "relaxed_in": "r²SCAN", "starting_structure": "a calculated one from the Open Quantum Materials Database"}, "ground_state": {"method": "r²SCAN", "program": "dft", "energy_above_hull_meV_per_atom": 94, "band_gap_eV": 0.51, "band_gap_with_spin_orbit_eV": 0.46, "magnetic_order": "none"}, "notes_on_the_results": {"notes": ["With 2% less and more volume (steps of 0.02 in ln V), and the shape and atoms relaxed, the pressure changes by +0.94 and −0.85 GPa, which is a bulk modulus of 44.7 GPa. Each 1% of volume changes a by 0.18%, b by 0.44% and c by 0.38%.", "The r²SCAN gap changes by +15 meV when squeezed and by −17 meV when stretched, so dE/d ln V is −0.81 eV and dE/dP is 18.0 meV per GPa.", "The least direct gap changes by +17 meV when squeezed and by −19 meV when stretched, so its dE/d ln V is −0.91 eV and its dE/dP is 20.4 meV per GPa.", "In this method a strain lowers the structure's energy, so it is mechanically unstable, and these results are for it with its symmetry kept.", "A slope of under 1 eV in the volume is within the method's error, so even its sign is unsure."]}, "run_times": {"this_property": ["r²SCAN relaxation in a fixed cell, 6 runs (12 atoms, 144 k-points): from 9 s (1 step) to 20 s (5 steps) on 16 vCPUs (AMD EPYC), summing to 89 s.", "r²SCAN single point with band energies, 3 runs (12 atoms, 96 k-points, bands at 31 k-points): 20 to 22 s each on 4 vCPUs (AMD EPYC), summing to 62 s.", "Together these used 28 vCPU-minutes."]}}